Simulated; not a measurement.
{"property": "binding of a point defect to a dislocation", "host": "Si", "host_structure": "diamond-cubic", "dislocation": "perfect 60° dislocation", "burgers_vector": "1/2⟨110⟩, 3.85 Å long", "line": "⟨110⟩", "glide_plane": "{111}", "form": "glide set, with a 5/7 ring and its core atoms paired along the line (rings as seen along the line)", "defect": "Hf in place of Si", "series": ["Substitutes for Si, and its vacancy, at the perfect 60° dislocation (glide set) in Si, by defect", "Hf in place of Si at the dislocations of Si, by dislocation", "Substitutional Hf at the perfect 60° dislocation (glide set) in diamond-cubic elements, by host"], "definition": "The defect's energy in the perfect crystal less that at its best place found at the core, each over the same cell without it, so that a positive value means attraction. The defect is defined by the atoms added and removed, and may take any shape. The main value has the Fermi level at the middle of each method's own gap, and on each side the charge that HSE06 makes stable there, among those found. The cores' own bands keep their filling.", "cell": "A periodic cell of 576 atoms, 15.4 Å long along the line, has two straight dislocations of opposite sign. Each lies 18 Å from the nearest other, and the cell was strained to cancel its mean stress, except along the line. They were begun undissociated, and the cell is too small for widely split partials. One dislocation takes the defect.", "method": "Plane-wave PAW DFT in our DFT code, at 0 K, with no vibrations or spin–orbit coupling. Every run has a cutoff of 330 eV (the middle of its fade, and below the program's default for many elements) and Gaussian smearing of 0.01 eV. r²SCAN relaxed the structures, at its own lattice. The values in HSE06 and a dielectric-dependent r²SCAN hybrid (8.5% exact exchange, which is 1/ε∞ in r²SCAN) are single points on those. Each supercell's energy follows our DFT code's search for lower electronic states, magnetic ones included. The reference is a perfect supercell of 576 atoms with the same length along the line. Forces are under 0.02 eV/Å, at the k-point (¼, ¼, ¼). Charged cells have Kumagai and Oba's correction, with r²SCAN's static permittivity (a mean of 11.7), and the two cells are aligned by the potential at the atoms farthest from the cores. A charge counts only where our own test finds its carriers bound to the defect, and not spread through the cell or along a core. A carrier that only a hybrid's own relaxation would trap is missed.", "search": "At the core the learned potential PET-MAD made 79 relaxations, from unlike sites and from random leaps. At each charge of the main search another learned potential relaxed 59 starts. DFT relaxed 15 structures: the lowest of those and some sites picked for their strain or bonding, and at other charges its own lowest and some with a bond opened. The perfect crystal was searched likewise, with 11 in DFT.", "known_errors": "This kind of calculation missed its small check against measurements. In Si, r²SCAN binds neutral O 44% and neutral B 90% more strongly than measured, and neutral Au 53% more weakly, though measurements average over sites. A weaker check of sites, mostly against images of nitride alloys, passed with 9 of 10: in eight cases in GaN, AlN and diamond (four from one experiment) r²SCAN puts the solute on the observed side of the core, as its size alone would, and in GaN it picks the dislocation that gathers more Al, but not the one that gathers more Mg. Binding energies in other hosts, and the charge levels, are unchecked. In 15 repeats, a cell with 1.8 times the atoms changed r²SCAN's binding by 0.025 eV (3%) on average, and by up to 0.08 eV (20%) for a charged dopant in GaAs. In 5, a longer line changed it by 0.016 eV (1%) on average. In 29 random cases, two searches from different seeds, one twice as wide and neither with exchanges of atoms, gave main values within 0.05 eV in 25. For a vacancy and an interstitial in SiC they differed by 0.6 and 0.7 eV (19 and 66%). In 6 cases the energy at some charge differed by over 0.1 eV, so the other charges and the levels are less sure. On 67 bindings in 14 semiconductors, r²SCAN in VASP differed by 0.024 eV (2%) on average, and at most by 0.18 eV (43%), for Cu in InP. That leaves out five in which VASP ended in another spin state, and those in which it gave no value. In 58 tests of r²SCAN, PBEsol and RPBE on small cells, these settings gave forces within 0.5% of those at 600 eV with the default cores.", "doubts": ["Some of these results are doubtful; see the notes after them."], "charge": {"at_the_core": 0, "in_the_perfect_crystal": 0}, "binding_energy_eV": {"r²SCAN": 1.51, "HSE06": 1.48, "dielectric-dependent r²SCAN hybrid": 1.49}, "agreement": "All find attraction. They span 0.03 eV, or 2% of their mean size.", "by_charge": {"+2": {"r²SCAN at the core": "7 Si at 2.53–2.83 Å, 0.0 μB, but not stable while the clean core is neutral, so the core itself may hold these carriers", "r²SCAN in the perfect crystal": "9 Si at 2.57–3.16 Å, 0.0 μB, and metastable, as freeing carriers to a band gains 0.43 eV"}, "+1": {"r²SCAN at the core": "9 Si at 2.56–3.18 Å, 1.0 μB", "r²SCAN in the perfect crystal": "9 Si at 2.56–3.13 Å, 1.0 μB, and metastable, as freeing carriers to a band gains 0.43 eV"}, "0": {"r²SCAN at the core": "7 Si at 2.56–2.79 Å, 0.0 μB", "r²SCAN in the perfect crystal": "4 Si at 2.58–2.59 Å, 0.0 μB", "binding_eV": {"r²SCAN": 1.51, "HSE06": 1.48}}, "−2": {"r²SCAN at the core": "leaves electrons in a band", "r²SCAN in the perfect crystal": "leaves electrons in a band"}}, "charge_levels": {"about": "Transitions between the charges that count, in eV above the perfect crystal's valence edge, so with no shallow, hydrogen-like ones. HSE06 has only the charges that r²SCAN makes stable in or near its gap, at the core or in the crystal. The core's are given only within the window in which the clean core stays neutral, as judged by the clean array's bands and by opening a bond to trap two carriers.", "r²SCAN": {"crystal's_gap": 0.77, "in_the_perfect_crystal": "none found", "window": [0.21, 0.34], "at_the_core": "none found", "binding_eV_with_the_Fermi_level_at_the_window's_ends": [1.51, 1.51]}, "HSE06": {"crystal's_gap": 1.15, "in_the_perfect_crystal": "none found", "window": [0.23, 0.73], "at_the_core": {"+1/0": 0.31}, "binding_eV_with_the_Fermi_level_at_the_window's_ends": [1.57, 1.48]}}, "by_place": {"about": "r²SCAN's binding at each unlike place that it relaxed, with the charge 0 there and in the perfect crystal.", "columns": ["x from the core's middle (Å)", "y", "the clean site's volume (% over the crystal's)", "nearest atoms", "binding (eV)"], "rows": [[-1.2, 0.9, 2.6, "7 Si at 2.56–2.79 Å", 1.51], [-0.2, -0.6, 1.1, "8 Si at 2.55–3.11 Å", 1.45], [-0.4, -3.7, 15.1, "4 Si at 2.64–2.69 Å", 1.24], [-1.1, 3.3, -9.1, "7 Si at 2.51–3.10 Å", 0.77], [-9.8, 8.7, 0.2, "4 Si at 2.59 Å", 0.06, "between the dislocations"]]}, "structures_in_r²SCAN": {"about": "Of the main states. Atoms are given in Å from the guest, with z along the line, and at the core y normal to {111}. The crystal's nearest neighbours are 2.36 Å apart. A Löwdin charge depends on its basis, and suits only a comparison of the two places.", "clean_core": {"period_ang": 7.7, "in_7.70_ang_of_line": {"rings_of_3_4_5_or_7_atoms": {"5": 5, "7": 6}, "atoms_without_their_four_usual_neighbours": {}}, "shortest_and_longest_bonds_ang": {"Si–Si": [2.28, 2.54]}, "least_and_greatest_bond_angle_deg": [91, 138]}, "at_the_core": {"ang_from_the_core's_middle": 1.5, "side": "the extra half-plane's (compressed)", "clean_site's_Voronoi_volume_percent_over_the_crystal's": 2.6, "clean_site's_neighbours": {"Si": 4}, "electron's_potential_energy_at_the_clean_site_over_the_far_atoms'_eV": 0.08, "nearest_atoms": "7 Si at 2.56–2.79 Å", "ang_off_its_site": 0.92, "host_atoms_that_moved_over_0.3_bonds": 0, "Lowdin_charge_e": 0.42, "moment_added_to_the_cell_muB": 0.0, "atoms": ["Hf 0.00 0.00 0.00", "Si -1.28 -1.65 -1.47", "Si 0.29 1.61 -1.98", "Si 0.77 -0.49 2.41", "Si -0.81 2.54 0.10", "Si 2.56 -0.62 -0.55", "Si -2.51 -0.90 0.50", "Si 0.22 1.81 2.12", "Si -2.87 1.49 0.25", "Si -1.23 -1.60 2.54", "Si 3.28 1.61 -0.32", "Si 2.35 2.55 1.65", "Si 2.37 2.52 -2.22", "Si -0.70 -3.93 -1.10", "Si -2.46 -0.81 -3.35", "Si 3.74 -1.56 1.22"]}, "in_the_perfect_crystal": {"nearest_atoms": "4 Si at 2.58–2.59 Å", "ang_off_its_site": 0.01, "host_atoms_that_moved_over_0.3_bonds": 0, "Lowdin_charge_e": 0.87, "moment_added_to_the_cell_muB": 0.0, "relaxation_volume_from_the_cell's_pressure_ang3": 14.7, "atoms": ["Hf 0.00 0.00 0.00", "Si 1.23 -0.87 2.10", "Si 1.23 -0.87 -2.10", "Si -2.43 -0.87 0.00", "Si 0.01 2.59 0.00", "Si 0.00 0.00 3.89", "Si 0.00 0.00 -3.89", "Si -3.38 0.00 1.96", "Si -1.12 3.19 1.96", "Si -3.38 0.00 -1.96", "Si -1.12 3.19 -1.96", "Si 2.27 3.19 0.00", "Si -2.25 -3.20 0.00", "Si 3.40 0.00 1.95", "Si 3.40 0.00 -1.95", "Si 1.14 -3.20 1.95", "Si 1.14 -3.20 -1.95"]}}, "notes_on_the_results": {"doubts": ["In r²SCAN the clean cell would itself take up charge at that Fermi level, so the neutral line isn't the true reference there."]}, "run_times": ["r²SCAN relaxation of the host alone in the dipole's cell, with a search for lower electronic states, in our DFT code (576 atoms): 521 s on 32 vCPUs (Intel Xeon).", "a search of a defect's sites and shapes, with the learned potential PET-MAD, 2 runs (576 atoms): 361 to 477 s each on 16 vCPUs (AMD EPYC, Intel Xeon).", "r²SCAN relaxation of the defect in the dipole's cell, with a search for lower electronic states, in our DFT code, 15 runs (576 atoms): 43 to 60 s each on one H100.", "relaxations with a learned potential, and not DFT, 8 runs (576 atoms): 5 to 15 s each on one shared H100.", "r²SCAN relaxation of the host after the guest has left, in the dipole's cell, with a search for lower electronic states, in our DFT code (576 atoms): 31 s on one H100.", "HSE06 single point of the defect in the dipole's cell, with a search for lower electronic states, in our DFT code, 3 runs (576 atoms): 57 to 61 s each on one H100.", "HSE06 single point of the host alone in the dipole's cell, with a search for lower electronic states, in our DFT code (576 atoms): 46 s on one H200.", "r²SCAN relaxation of carriers that the clean core traps, in the dipole's cell, with a search for lower electronic states, in our DFT code, 2 runs (576 atoms): 480 to 506 s each on 32 vCPUs (AMD EPYC).", "dielectric-dependent r²SCAN hybrid single point of the defect in the dipole's cell, with a search for lower electronic states, in our DFT code (576 atoms): 73 s on one H100.", "dielectric-dependent r²SCAN hybrid single point of the host alone in the dipole's cell, with a search for lower electronic states, in our DFT code (576 atoms): 60 s on one H200.", "r²SCAN relaxation of the host alone in the perfect supercell, with a search for lower electronic states, in our DFT code (576 atoms): 321 s on 32 vCPUs (AMD EPYC).", "r²SCAN relaxation of the defect in the perfect supercell, with a search for lower electronic states, in our DFT code, 11 runs (576 atoms): 37 to 54 s each on one H100.", "HSE06 single point of the defect in the perfect supercell, with a search for lower electronic states, in our DFT code, 2 runs (576 atoms): 53 to 64 s each on one H100.", "HSE06 single point of the host alone in the perfect supercell, with a search for lower electronic states, in our DFT code (576 atoms): 47 s on one H100.", "dielectric-dependent r²SCAN hybrid single point of the defect in the perfect supercell, with a search for lower electronic states, in our DFT code (576 atoms): 70 s on one H100.", "dielectric-dependent r²SCAN hybrid single point of the host alone in the perfect supercell, with a search for lower electronic states, in our DFT code (576 atoms): 56 s on one H200."]}